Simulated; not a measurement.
{"formula": "NbO2", "space_group": "I4_1/amd", "property": "band gap", "method": {"name": "HSE06, without phonons or spin–orbit coupling", "program": "dft", "known_error": "In our tests HSE06 closed several narrow gaps, of up to 0.3 eV, and an optical one of 0.75 eV. A zero can also be false where the real crystal has a lower symmetry."}, "notes": ["The calculation keeps the crystal's symmetry, so it could miss a gap that needs orbitals or charges to order, or atoms to pair."], "structure": {"origin_choice": 2, "cell": {"a": 4.015, "c": 8.799}, "sites": [["Nb", "4a", 0, 0.75, 0.125], ["O", "8e", 0, 0.25, 0.1191]], "relaxed_in": "r²SCAN", "starting_structure": "a calculated one from the Alexandria database"}, "values": {"band_gap_eV": 0.0}, "measured": ["Measured on NbO2 (I41/a): band gap 0.88 eV."], "ground_state": {"method": "r²SCAN", "program": "dft", "energy_above_hull_meV_per_atom": 72, "band_gap_eV": 0.0, "magnetic_order": "none"}, "notes_on_the_results": {"notes": ["The remaining notes are on the crystal's structure and ground state.", "The crystal lies 72 meV per atom above another structure of this formula, one from the Materials Project in space group I4_1/a."]}, "run_times": {"this_property": ["HSE06 single point with band energies (6 atoms, 243 k-points, bands at 7 k-points): 10 s on 16 vCPUs (AMD EPYC).", "HSE06 single point (6 atoms, 243 k-points): 11 s on 16 vCPUs (AMD EPYC).", "Together these used 5.6 vCPU-minutes."]}}